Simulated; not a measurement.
{"formula": "Cs2WS4", "space_group": "Pnma", "property": "lattice thermal conductivity", "of": {"temperature_K": 600}, "method": {"name": "the phonons' Boltzmann equation with three-phonon, four-phonon and isotope scattering, and wave-like tunnelling between branches, on forces from r²SCAN+rVV10", "program": "The DFT code, phono3py 4.13 and FourPhonon 1.3, with our own scripts for the force constants", "known_error": "In our tests near 300 K, some in PBEsol, crystals that were too anharmonic for this method or had imaginary modes came out at 0.3 to 4 times the measured value."}, "notes": ["An element's sites are numbered in the order in which the structure lists them.", "Wavevectors q are in the reciprocal axes of the conventional cell.", "The values leave out spin–orbit coupling.", "The remaining notes are on the crystal's structure and ground state.", "The gap in r²SCAN+rVV10 is typically 20 to 30% too narrow, by our tests."], "caution": "Some of these results are doubtful; see the notes after them.", "values": {"conductivity_W_per_m_K": null}, "structure": {"cell": {"a": 10.023, "b": 7.22, "c": 12.746}, "sites": [["Cs", "4c", 0.0371, 0.25, 0.1687], ["Cs", "4c", 0.3409, 0.25, 0.8964], ["W", "4c", 0.2512, 0.25, 0.5784], ["S", "4c", 0.2085, 0.25, 0.4098], ["S", "4c", 0.4677, 0.25, 0.6066], ["S", "8d", 0.1618, 0.0034, 0.6492]], "relaxed_in": "r²SCAN+rVV10", "starting_structure": "a measured one from the Crystallography Open Database"}, "ground_state": {"method": "r²SCAN+rVV10", "program": "dft", "energy_above_hull_meV_per_atom": 0, "magnetic_order": "none"}, "notes_on_the_results": {"notes": ["The conductivity isn't settled, since at 600 K the calculated widths of its phonons are on average 14.6% of their frequencies, and we trust this perturbation theory only up to 8%. Without four-phonon scattering, whose calculated rates are unsure once they are so high, the mean width would be 5.1%. The fitted force constants give no imaginary phonon.", "The solution itself came to 0.29 W/(m K), as a mean over directions. That and the figures below may be far off, and count as no values. In our tests, crystals that were too anharmonic mostly came out at 0.4 to 0.9 times their measured conductivities, but CuI at 4 times. The force constants were fitted to the forces in 50 randomly displaced supercells, with Born charges found by perturbation theory with r²SCAN.", "By direction, the solution came to 0.26 W/(m K) along a, 0.36 along b and 0.25 along c.", "The heat capacity is 1.23 MJ/(m³ K). In displacements as large as classical thermal motion's, the cubic forces are 27% of the harmonic ones. The strongest bonds set that figure, which says little of a loosely held atom. Over all the modes, most of which carry little heat, the phonons' widths are on average 14.6% of their frequencies, and would be 5.1% without four-phonon scattering. Four-phonon collisions make 25% of the scattering of those that carry the heat.", "Half of the heat is carried by phonons below 22 cm⁻¹, and nine tenths below 49, in a spectrum that reaches 492 and whose widest gap runs from 190 to 458. Half is carried by free paths of over 4.9 nm, in modes that hold 0.81% of the heat capacity. Half is carried by phonons that are faster than 1.4 km/s, and half by those that live longer than 3.4 ps. These medians follow whichever modes still carry the heat, so more scattering can raise them.", "By frequency, in steps of 10 cm⁻¹ from zero, the shares of the heat are 10, 35, 24, 17, 5, 4 and 2%, with 4% above 70. By branch, counted from the lowest at each wavevector, the first 6 carry 24, 25, 17, 4, 3 and 4%, and the other 78 together 22%.", "These are the 8 modes with the largest shares of the heat on this mesh of 225 wavevectors, each with its number of equivalent wavevectors, its frequency, speed and lifetime, and their joint share: branch 3 at q = (0, 1/9, 0), ×2, 15 cm⁻¹, 2.8 km/s, 9.3 ps, 3.3%; branch 3 at q = (1/5, 0, 1/5), ×4, 22 cm⁻¹, 2.4 km/s, 4.9 ps, 2.8%; branch 3 at q = (0, 1/9, 1/5), ×4, 19 cm⁻¹, 2.5 km/s, 4.8 ps, 2.5%; branch 2 at q = (0, 1/9, 0), ×2, 7 cm⁻¹, 1.4 km/s, 26 ps, 2.4%; branch 3 at q = (0, 0, 1/5), ×2, 14 cm⁻¹, 2.5 km/s, 7.2 ps, 2.2%; branch 2 at q = (1/5, 1/9, 1/5), ×8, 16 cm⁻¹, 1.6 km/s, 5.2 ps, 2.2%; branch 2 at q = (0, 0, 1/5), ×2, 8 cm⁻¹, 1.4 km/s, 22 ps, 2.1%; branch 2 at q = (1/5, 0, 0), ×2, 10 cm⁻¹, 1.5 km/s, 15 ps, 2.1%. The modes nearest Γ also stand for the longer waves that the mesh misses, so their shares, and those of the lowest frequencies, depend on the mesh. The four-phonon rates are sampled at random, so the lifetime and share of a mode that is scattered mostly that way can be far off.", "It would be 29% higher without four-phonon scattering, the same with one isotope of each element, and the same by relaxation times, which treat every collision as resisting the flow. Tunnelling between modes gives 52% of it, or 0.15 W/(m K), which is left out of the shares of the heat above. Our own correction for the longest sound waves, which phono3py's mesh samples poorly, gives 7% of the conductivity. In grains of 100 nm, whose walls scatter every phonon, it is 0.28 W/(m K), or 97% as much. That includes 0.15 W/(m K) of tunnelling, which was calculated again with the walls' scattering added to the modes' widths. Of the heat in those grains, tunnelling aside, half is carried below 22 cm⁻¹ and nine tenths below 51, and the lowest three branches carry 63%. With tunnelling, the conductivity within such a grain is 0.25 W/(m K) along a, 0.35 along b and 0.24 along c. Tunnelling isn't calculated again for the mean values without four-phonon scattering and with one isotope of each element, but is held at 0.15 W/(m K).", "By the fitted force constants, the lowest optical mode at Γ is 23 cm⁻¹, with 52% of its kinetic energy on Cs (43% on Cs2), 26% on S (19% on S3) and 22% on W; and the lowest mode of the waves that double the cell, at q = (0, 0, 1/2), is 16 cm⁻¹, moving the atoms mostly along b, with 43% of its kinetic energy on Cs (23% on Cs1 and 20% on Cs2), 33% on W and 23% on S (12% on S3). Under 40 cm⁻¹ the fit can be off by tens of cm⁻¹, and can hide a weak instability. A mode can be low because its atoms are heavy, so these shares needn't show which atom is held most loosely.", "At 600 K its phonons are strongly damped. Heat then also shifts their frequencies, which is left out, and can change the value by a third or more.", "A separate calculation of its harmonic spectrum, by frozen waves, found no imaginary mode at its own wavevectors."]}, "run_times": {"this_property": ["Drawing of randomly displaced supercells: 2 s on 4 vCPUs (AMD EPYC).", "r²SCAN+rVV10 single point, 54 runs: from 11 s (112 atoms, 1 k-point) to 85 s (140 atoms, 2×2×2 k-mesh) on 16 vCPUs (AMD EPYC), summing to 25 min.", "r²SCAN DFPT permittivity and Born charges with their ground state (28 atoms, 24 k-points, further k-points of its own for the field's response): 51 s on 16 vCPUs (AMD EPYC).", "phono3py and FourPhonon, phonon Boltzmann transport with three-phonon scattering and randomly sampled four-phonon processes, after a fit of force constants to given forces (28 atoms, 225 three-phonon q-points): 5.3 min on 16 vCPUs (AMD EPYC).", "Together these used 8.4 vCPU-hours."]}}